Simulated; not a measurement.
{"formula": "Ca2Pt3AuAl4", "space_group": "P-4m2", "property": "relaxed structure and formation energy", "method": {"name": "r²SCAN", "program": "dft", "known_error": "On alloys and other crystals with few anions or none in our tests, it missed measured formation enthalpies by 0.05 eV per atom and volumes by 1.5% on average. Its competing phases and elements may have used any of our builds. Put on one zero, their energies agreed within 0.13 meV per atom in nine of ten, but about one magnetic run in fifty ended in another state."}, "notes": ["A learned potential took the relaxation's first steps, and DFT finished it. No distortion of lower symmetry was looked for, except any that an order of spins or orbitals brings, so the crystal may be unstable against one.", "The values with spin–orbit coupling rest on a further run, with no atom moved. All the others leave it out.", "The hull is built from a list of measured and predicted phases of these elements, in the same method. Most of those were relaxed by a learned potential and then loosely by DFT, which in a few left the potential's cell as it was.", "In our tests the cohesive energies of 22 transition metals missed by 0.4 eV per atom on average, and a compound carries its elements' errors in proportion.", "The states at the Fermi level are averaged over about 0.1 eV.", "A label such as Pt1 counts that element's sites, in the structure's order.", "The formation energy is relative to fcc Ca, fcc Pt, fcc Au and fcc Al.", "Our list of phases has no other structure of this formula, so none was compared."], "structure": {"cell": {"a": 4.333, "c": 10.166}, "sites": [["Ca", "2g", 0, 0.5, 0.2476], ["Pt", "1a", 0, 0, 0], ["Pt", "2g", 0, 0.5, 0.629], ["Au", "1b", 0.5, 0.5, 0], ["Al", "1c", 0.5, 0.5, 0.5], ["Al", "1d", 0, 0, 0.5], ["Al", "2g", 0, 0.5, 0.871]], "relaxed_in": "r²SCAN", "before_relaxation": {"source": "a calculated one from the Alexandria database", "space_group": "P-4m2", "cell": {"a": 4.429, "c": 9.957}, "sites": [["Ca", "2g", 0, 0.5, 0.2466], ["Pt", "1a", 0, 0, 0], ["Pt", "2g", 0, 0.5, 0.6258], ["Au", "1b", 0.5, 0.5, 0], ["Al", "1c", 0.5, 0.5, 0.5], ["Al", "1d", 0, 0, 0.5], ["Al", "2g", 0, 0.5, 0.8727]]}}, "values": {"formation_energy_eV_per_atom": -0.99, "energy_above_hull_meV_per_atom": 41, "cohesive_energy_eV_per_atom": 4.89, "band_gap_eV": 0.0, "states_at_fermi_level_per_eV_per_atom": 0.48, "unenhanced_sommerfeld_coefficient_mJ_per_K2_per_mol_of_atoms": 1.14, "density_g_per_cm3": 8.44, "volume_Å3_per_atom": 19.09, "magnetic_order": "none", "formation_energy_with_spin_orbit_eV_per_atom": -0.98, "band_gap_with_spin_orbit_eV": 0.0, "states_at_fermi_level_with_spin_orbit_per_eV_per_atom": 0.5, "dimensions_of_bonding": 3, "is_polar": false, "nearest_neighbours_Å": {"Pt–Al": 2.46, "Au–Al": 2.53, "Ca–Al": 3.29}, "neighbours": {"Ca": "8 Al (4 at 3.29 and 4 at 3.36 Å), 6 Pt (4 at 3.31 and 2 at 3.32 Å) and 2 Au at 3.32 Å", "Pt1": "4 Al at 2.53 Å, 4 Au at 3.06 Å and 4 Ca at 3.32 Å [distorted cuboctahedron]", "Pt2": "5 Al (1 at 2.46 and 4 at 2.53 Å) and 4 Ca at 3.31 Å", "Au": "4 Al at 2.53 Å, 4 Pt at 3.06 Å and 4 Ca at 3.32 Å [distorted cuboctahedron]", "Al1 and Al2": "4 Pt at 2.53 Å, 4 Al at 3.06 Å and 4 Ca at 3.36 Å [distorted cuboctahedron]", "Al3": "3 Pt (1 at 2.46 and 2 at 2.53 Å), 2 Au at 2.53 Å and 4 Ca at 3.29 Å"}, "lowest_mixture_of_other_formulas": [{"formula": "CaPt2Al2", "space_group": "I4/mmm", "share_of_atoms": 0.333, "formation_energy_eV_per_atom": -1.108, "structure_is_from": "OQMD"}, {"formula": "CaPt3Al5", "space_group": "Pnma", "share_of_atoms": 0.3, "formation_energy_eV_per_atom": -1.036, "structure_is_by_analogy": true}, {"formula": "CaAu", "space_group": "P2_1/m", "share_of_atoms": 0.2, "formation_energy_eV_per_atom": -0.853, "structure_is_by_analogy": true}, {"formula": "Pt2Al3", "space_group": "P-3m1", "share_of_atoms": 0.167, "formation_energy_eV_per_atom": -1.083, "structure_is_from": "the Materials Project"}], "energy_above_that_mixture_meV_per_atom": 41}, "notes_on_the_results": {"notes": ["No lower state came from starting with parallel or opposed spins."]}, "run_times": {"relaxation_and_ground_state": ["The learned potential PET-MAD, first guess at the structure, which DFT may not use (10 atoms): 9 s on 4 vCPUs (Intel Xeon).", "r²SCAN single point, 9 runs (10 atoms): from 12 s (192 k-points, light settings) to 28 s (192 k-points, spin-polarised, light settings) on 4 vCPUs (AMD EPYC), summing to 2.8 min.", "r²SCAN single point, 3 runs (20 atoms, spin-polarised, light settings): from 16 s (98 k-points) to 23 s (96 k-points) on 16 vCPUs (AMD EPYC), summing to 57 s.", "r²SCAN relaxation (10 atoms, 196 k-points, 4 steps): 10 s on 4 vCPUs (AMD EPYC).", "r²SCAN single point with band energies (10 atoms, 256 k-points, bands at 126 k-points): 15 s on 16 vCPUs (AMD EPYC).", "r²SCAN single point with density of states (10 atoms, 147 k-points, 1,176-point k-mesh for the density of states): 23 s on 4 vCPUs (AMD EPYC).", "r²SCAN+SOC single point with density of states (10 atoms, 147 k-points, 1,176-point k-mesh for the density of states): 36 s on 16 vCPUs (AMD EPYC).", "Together these used 43 vCPU-minutes."]}}